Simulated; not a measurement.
{"formula": "La2FeC4", "space_group": "Ibam", "property": "altermagnetism and spin splitting", "method": {"name": "r²SCAN", "program": "dft", "known_error": "Its classing of a given order agreed with a second analysis for all 137 antiferromagnets in our tests, so it is as sure as the calculated order and structure."}, "notes": ["The remaining notes are on the crystal's structure and ground state.", "r²SCAN puts the magnetic metals Cr, Fe and Co too low in energy beside many of their compounds, so one that has been made can seem unstable, most of all where that element is among its competing phases.", "r²SCAN can give a metal moments that are too large, or that the real one lacks, and can choose the wrong order."], "structure": {"cell": {"a": 7.622, "b": 10.551, "c": 5.314}, "sites": [["La", "8j", 0.1677, 0.3554, 0], ["Fe", "4a", 0, 0, 0.25], ["C", "8j", 0.1624, 0.0795, 0], ["C", "8j", 0.1683, 0.6176, 0]], "relaxed_in": "r²SCAN", "starting_structure": "a calculated one, made by putting other elements into a structure from the Materials Project or the Crystallography Open Database and relaxing it with the learned potential PET-OMat"}, "values": {"is_altermagnet": false, "largest_spin_moment_within_a_sphere_μB": 1.99}, "ground_state": {"method": "r²SCAN", "program": "dft", "energy_above_hull_meV_per_atom": 60, "magnetic_order": "antiferromagnetic"}, "notes_on_the_results": {"notes": ["In the calculated order, spins are opposed in all of the Fe–Fe pairs at 2.66 Å. The real crystal's pattern can be another.", "It isn't an altermagnet, since an inversion takes one spin's atoms to the other's, which makes the two spins' bands the same at every k-point. None of the orders that were searched is one."]}}